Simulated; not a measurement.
{"material": "amorphous Si₆₄C₂₀H₈N₈ at 2.433 g/cm³", "nominal_atomic_percent": {"C": 20.0, "H": 8.0, "N": 8.0, "Si": 64.0}, "how_its_cells_were_made": "Learned potentials (NEPs) cooled 6 melts of about 105 atoms (starting temperature 3200 to 3500 K) at 7.2 to 28 K/ps, at the stated density. Of several coolings of each, the amorphous one of lowest energy was annealed by the learned potential PET-MAD. The amorphous ones were 6 from the NEP fitted to PBEsol. VASP, in r²SCAN+rVV10 without spin, then relaxed each glass's atoms at 0 K. Springs hindered gas molecules from forming while it was hot. The density is an input. So fast a quench leaves far more dangling bonds than a real film has, and the composition may really crystallise or unmix.", "cell": "Number 1 of 6. One cell's values scatter about the glass's.", "atoms_in_the_cell": {"C": 21, "H": 8, "N": 8, "Si": 66}, "structure": {"method": "A learned potential's quench, last relaxed in r²SCAN+rVV10 by our DFT code.", "cubic_cell_side_angstrom": 11.496, "positions_angstrom": {"C": [[6.07, 1.89, 5.37], [5.26, 10.86, 6.64], [9.44, 3.48, 8.8], [4.32, 6.37, 4.38], [8.45, 3.64, 1.55], [6.02, 2.0, 2.31], [8.79, 2.21, 4.15], [4.0, 0.25, 4.11], [8.53, 0.9, 7.05], [7.9, 3.93, 6.49], [9.68, 6.23, 7.22], [6.4, 1.74, 8.36], [9.29, 5.53, 4.36], [7.04, 3.6, 10.63], [6.91, 6.73, 5.98], [9.31, 5.7, 11.0], [10.92, 3.59, 6.16], [6.57, 4.48, 3.92], [4.85, 4.56, 6.59], [4.14, 7.83, 7.16], [3.46, 1.92, 6.71]], "H": [[4.44, 5.04, 2.07], [9.99, 0.28, 2.11], [2.05, 7.48, 5.48], [4.42, 8.16, 2.24], [8.54, 6.34, 1.98], [10.55, 0.53, 8.71], [3.5, 7.46, 11.32], [6.35, 9.64, 2.15]], "N": [[2.14, 4.83, 5.44], [4.97, 9.14, 4.66], [7.36, 5.76, 8.76], [2.56, 10.37, 6.19], [6.75, 7.34, 3.13], [1.36, 1.36, 5.03], [3.98, 3.33, 4.08], [7.33, 11.05, 4.52]], "Si": [[10.93, 10.58, 1.18], [7.75, 1.07, 5.28], [6.44, 9.89, 7.73], [9.71, 7.55, 10.48], [10.95, 4.63, 11.39], [9.26, 3.76, 5.22], [8.35, 9.6, 4.48], [5.78, 6.14, 9.48], [5.03, 6.42, 6.14], [1.03, 5.76, 8.66], [10.65, 8.97, 4.73], [1.54, 9.83, 7.54], [10.59, 4.63, 7.74], [2.12, 1.99, 1.07], [1.1, 1.2, 3.3], [8.1, 5.37, 0.96], [7.54, 8.78, 2.47], [1.44, 5.69, 0.59], [5.24, 1.25, 6.93], [5.59, 10.77, 4.78], [2.46, 7.65, 8.06], [4.8, 4.77, 3.47], [4.08, 9.45, 6.18], [10.39, 6.6, 5.51], [0.33, 1.93, 6.39], [3.61, 10.4, 10.27], [5.05, 8.34, 8.8], [7.39, 3.05, 2.92], [10.29, 0.36, 7.23], [5.68, 1.17, 0.71], [1.05, 6.78, 2.66], [7.49, 0.23, 8.63], [10.28, 3.56, 1.8], [6.29, 3.72, 5.64], [2.5, 6.36, 4.58], [8.88, 9.49, 0.46], [0.59, 7.22, 10.5], [8.28, 2.5, 0.05], [2.83, 0.54, 5.57], [2.1, 2.02, 8.04], [7.46, 6.1, 4.21], [1.82, 11.48, 9.27], [8.1, 2.6, 7.74], [5.09, 7.82, 3.53], [10.83, 9.61, 6.98], [4.58, 4.41, 8.48], [7.68, 8.41, 6.46], [0.43, 0.88, 11.09], [10.81, 5.25, 3.24], [2.7, 10.95, 2.86], [7.67, 0.13, 11.13], [5.66, 2.65, 9.81], [0.44, 4.78, 5.19], [10.31, 2.68, 10.33], [9.48, 7.92, 8.03], [7.9, 5.68, 7.12], [3.45, 3.63, 5.71], [3.62, 0.1, 0.79], [8.3, 4.68, 9.76], [2.45, 4.03, 9.27], [3.14, 4.05, 0.03], [2.68, 8.3, 10.37], [4.93, 1.85, 3.78], [5.93, 4.93, 0.01], [0.82, 9.26, 2.88], [10.26, 1.65, 3.05]]}}, "density": {"method": "It's an input.", "g_per_cm3": 2.43}, "pressure": {"method": "The static pressure at that density, in r²SCAN+rVV10 by our DFT code.", "known_error": "It was within 1.5 GPa of VASP's in 19 films. It depends on the quench, and isn't a prediction of a deposited film's stress.", "gpa": -2.8}, "thermal_conductivity": {"method": "Calculated by the harmonic theory of Allen and Feldman, in r²SCAN+rVV10 without spin, by our plane-wave PAW DFT code. That relaxed the cell's atoms again at its volume, to 0.003 eV/Å, and found its force constants by perturbation theory, at 500 eV and the k-point (¼, ¼, ¼). They were interpolated to 4×4×4 wavevectors, with the long-ranged forces of the Born charges. A mode's diffusivity sums its couplings to the others by the heat flux, and we gave that sum's delta function a Gaussian's standard deviation of 1.4 meV, which is four spacings of the lower half of the modes. The modes have Bose–Einstein statistics, and the structure is frozen at every temperature. Anharmonicity, the long free paths of sound waves, any electrons' heat and a film's interfaces are left out.", "known_error": "It failed its check, and can read far too low. For 17 films of silicon nitride, silicon and carbon at room temperature, it gave a median 0.7 of the measured value, and 0.4 to 1.0 for eight in ten. It told them apart no better than one constant does. Hydrogenated silicon came out at a third of the measured value, and a bulk diamond-like carbon at under a tenth. Three carbon films read 0.8 to 1.5 at room temperature, and 0.4 to 0.9 at 100 K.", "cautions": ["Some of these results are doubtful; see the notes after them."], "at_300_k_w_per_m_k": 0.76, "along_x_y_and_z_at_300_k_w_per_m_k": [0.796, 0.849, 0.635], "by_temperature_w_per_m_k": {"100 K": 0.377, "150 K": 0.54, "200 K": 0.645, "250 K": 0.714, "300 K": 0.76, "400 K": 0.816, "500 K": 0.847, "600 K": 0.865}, "notes_on_the_results": {"cautions": ["In this cell, halving or doubling the Gaussian changes the value at 100 K by 15%."]}}, "dielectric_response": {"method": "Perturbation theory in r²SCAN+rVV10 by our DFT code, on a shifted 2×2×2 mesh, with the ions' part from the harmonic modes at Γ. One soft mode can dominate that part in a cell.", "known_error": "These weren't checked against measurements, and defect levels in a quenched cell's gap can inflate them. In 16 cells the electronic constant was a median 7% above that of a method in VASP, and the static one 11%.", "electronic_dielectric_constant": 12.2, "static_dielectric_constant": 15.8, "mean_born_charges_e": {"C": -3.1, "H": -0.76, "N": -3.23, "Si": 1.47}}, "run_times": ["r²SCAN+rVV10 relaxation, perturbation theory with a field and Allen–Feldman sums in our DFT code (103 atoms): 762 s on 16 vCPUs (AMD EPYC)."]}